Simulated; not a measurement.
{"formula": "AgIn(HPO4)2", "space_group": "P2_1/c", "property": "Bader charges", "method": {"name": "r²SCAN, with Bader's analysis of the density", "program": "our DFT code", "known_error": "In our tests on over 100 crystals, our DFT code's and VASP's mean charges of an element differed by 0.01 e in the median, and by about 0.3 e at most, in perchlorates, where our DFT code's match a calculation with all the electrons."}, "notes": ["Sites are numbered by element in the order of the structure's list, and are given only where an element's atoms differ by 0.05 e or more.", "A Bader charge is not an oxidation state: in a salt it's usually smaller, and in an alloy it also counts how the atoms share the space.", "Our own script averages the atoms' charges, and gives any maximum of the density on a bond between two like atoms of a non-metal or metalloid to those atoms.", "The remaining notes are on the crystal's structure and ground state.", "r²SCAN puts Cu's and Ag's filled d levels too high, so such a compound's gap is typically 0.8 to 1.5 eV too narrow, and can close."], "values": {"mean_charges_e": {"Ag": 0.75, "In": 2.14, "H": 0.66, "P": 3.89, "O": -1.5}, "charges_of_unlike_sites_e": {"O1": -1.5, "O2": -1.53, "O3": -1.5, "O4": -1.46, "O5": -1.52, "O6": -1.5, "O7": -1.52, "O8": -1.45}, "mean_basin_volumes_Å3": {"Ag": 20.9, "In": 11.4, "H": 1.4, "P": 2.8, "O": 15.0}}, "structure": {"cell": {"a": 6.645, "b": 14.553, "c": 6.669, "beta": 95.55}, "sites": [["Ag", "4e", 0.2, 0.0703, 0.4847], ["In", "4e", 0.2355, 0.6076, 0.3777], ["H", "4e", 0.0489, 0.2179, 0.8034], ["H", "4e", 0.4526, 0.2379, 0.59], ["P", "4e", 0.2444, 0.1181, 0.9946], ["P", "4e", 0.2772, 0.6539, 0.8793], ["O", "4e", 0.0907, 0.0997, 0.1466], ["O", "4e", 0.17, 0.7464, 0.8491], ["O", "4e", 0.2056, 0.5986, 0.0549], ["O", "4e", 0.1861, 0.2081, 0.8701], ["O", "4e", 0.2439, 0.5944, 0.6926], ["O", "4e", 0.2587, 0.0383, 0.8469], ["O", "4e", 0.4496, 0.1435, 0.105], ["O", "4e", 0.4895, 0.173, 0.5687]], "relaxed_in": "r²SCAN", "starting_structure": "a calculated one from the Materials Project"}, "ground_state": {"method": "r²SCAN", "program": "our DFT code", "energy_above_hull_meV_per_atom": 0, "magnetic_order": "none"}, "run_times": {"this_property": ["Our DFT code, r²SCAN single point with Bader charges (56 atoms, 72 k-points): 47 s on 16 vCPUs (AMD EPYC)."]}}